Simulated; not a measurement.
{"formula": "Eu2O2(SO4)", "space_group": "C2/c", "property": "Bader charges", "method": {"name": "r²SCAN, with Bader's analysis of the density", "program": "our DFT code", "known_error": "In our tests on over 100 crystals, our DFT code's and VASP's mean charges of an element differed by 0.01 e in the median, and by about 0.3 e at most, in perchlorates, where our DFT code's match a calculation with all the electrons."}, "notes": ["Sites are numbered by element in the order of the structure's list, and are given only where an element's atoms differ by 0.05 e or more.", "A Bader charge is not an oxidation state: in a salt it's usually smaller, and in an alloy it also counts how the atoms share the space.", "Our own script averages the atoms' charges, and gives any maximum of the density on a bond between two like atoms of a non-metal or metalloid to those atoms.", "Electrons between the atoms, as in an electride, count as an atom's unless the density has a maximum there.", "The remaining notes are on the crystal's structure and ground state.", "r²SCAN can make the volume of a compound of divalent Eu 5% too small. It also binds trivalent Eu too weakly, by about 0.6 eV for each Eu atom beyond its usual error, in our test against measurement.", "r²SCAN can choose the wrong magnetic order in a metal."], "caution": "The crystal's structure or ground state is in some doubt; see the notes after the results.", "values": {"mean_charges_e": {"Eu": 2.13, "S": 4.09, "O": -1.39}, "charges_of_unlike_sites_e": {"O1": -1.44, "O2": -1.45, "O3": -1.29}, "mean_basin_volumes_Å3": {"Eu": 15.1, "S": 3.3, "O": 13.1}}, "structure": {"cell": {"a": 13.846, "b": 4.181, "c": 8.109, "beta": 107.41}, "sites": [["Eu", "8f", 0.1682, 0.0098, 0.0835], ["S", "4e", 0, 0.4477, 0.25], ["O", "8f", 0.0008, 0.2378, 0.3984], ["O", "8f", 0.0921, 0.3543, 0.7955], ["O", "8f", 0.2459, 0.4813, 0.6229]], "relaxed_in": "r²SCAN", "starting_structure": "a measured one from the Crystallography Open Database"}, "ground_state": {"method": "r²SCAN", "program": "our DFT code", "energy_above_hull_meV_per_atom": 0, "magnetic_order": "ferromagnetic", "kind_of_order_is_decided_in_this_method": false}, "notes_on_the_results": {"notes": ["The remaining notes are on the crystal's structure and ground state.", "Its Eu has a moment of about 6 μB, which marks it as trivalent, or nearly so. The real trivalent ion has no moment in its ground state, since its orbital moment, which is left out here, cancels its spin. r²SCAN also puts its one empty majority-spin 4f level at or just above the Fermi level, which closes any real gap or makes it far too narrow.", "The magnetic order is undecided, since the lowest states are too close to rank with confidence.", "r²SCAN puts europium's filled 4f states too high, which often closes a gap, and then makes its magnetic order unreliable. In that functional the crystal's electrons nearly fill whole bands, so the real one may well be a semiconductor."]}, "run_times": {"this_property": ["Our DFT code, r²SCAN single point with Bader charges (18 atoms, 432 k-points, spin-polarised): 2.3 min on 16 vCPUs (AMD EPYC)."]}}